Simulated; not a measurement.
{"formula": "MnRu3Al4", "space_group": "I4/mmm", "property": "Bader charges", "method": {"name": "r²SCAN, with Bader's analysis of the density", "program": "our DFT code", "known_error": "In our tests on over 100 crystals, our DFT code's and VASP's mean charges of an element differed by 0.01 e in the median, and by about 0.3 e at most, in perchlorates, where our DFT code's match a calculation with all the electrons."}, "notes": ["A Bader charge is not an oxidation state: in a salt it's usually smaller, and in an alloy it also counts how the atoms share the space.", "Our own script averages the atoms' charges, and gives any maximum of the density on a bond between two like atoms of a non-metal or metalloid to those atoms.", "Electrons between the atoms, as in an electride, count as an atom's unless the density has a maximum there.", "The remaining notes are on the crystal's structure and ground state.", "r²SCAN can give a metal moments that are too large, or that the real one lacks, and can choose the wrong order."], "values": {"mean_charges_e": {"Mn": -0.01, "Ru": -2.54, "Al": 1.91}, "mean_basin_volumes_Å3": {"Mn": 13.8, "Ru": 23.6, "Al": 5.7}}, "structure": {"cell": {"a": 4.246, "c": 11.934}, "sites": [["Mn", "2a", 0, 0, 0], ["Ru", "2b", 0, 0, 0.5], ["Ru", "4e", 0, 0, 0.2455], ["Al", "8g", 0, 0.5, 0.1319]], "relaxed_in": "r²SCAN", "starting_structure": "a calculated one from the Alexandria database"}, "ground_state": {"method": "r²SCAN", "program": "our DFT code", "energy_above_hull_meV_per_atom": 0, "magnetic_order": "antiferromagnetic"}, "run_times": {"this_property": ["Our DFT code, r²SCAN single point with Bader charges (16 atoms, 480 k-points, spin-polarised): 35 s on 16 vCPUs (AMD EPYC)."]}}